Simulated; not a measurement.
{"title": "The resistivity that CuAl2's own point defects add", "method": "Plane-wave PAW DFT, at 570 eV with a Fermi–Dirac smearing of 0.1 eV. In a small cell of 96 sites, r²SCAN relaxed each defect from one or more shaken starts with no symmetry, and the lowest end was searched for lower electronic and magnetic states in each functional but LAK, which is run without spin, and only where r²SCAN finds no moment. A moment that gains under 0.01 eV is dropped. That form, and up to two within 0.2 eV of it, were then relaxed with their symmetry held in a large cell of 192 sites at the crystal's own lattice, which chose between them. The resistivity is that of a lone defect in the infinite metal, to all orders in the large cell's self-consistent potential (on 3×3×3 k-points), and is averaged over its equivalent sites and orientations. One at.% is one defect for each 100 of the crystal's atoms. For each self-interstitial (Al and Cu), one further start was the lowest form of our separate search, in which a learned potential proposed forms and DFT relaxed them. Its end was ranked in the large cell too, and is taken if it's lower by about 0.02 eV or more. PBEsol, RPBE and LAK take the same structure, scaled to their own volume of the crystal. It's the cold, dilute limit, with no phonons, clusters or Kondo effect, and with no spin–orbit coupling unless that is named.", "our tests": "In our r²SCAN tests on about ten symmetric defects in six good metals, a denser mesh or a smearing of 0.04 eV changed the resistivity by at most 2%, and a cell of half the size by at most 4% (or 5% for one very weak scatterer). On 28 impurities' places, about twice as many fresh starts of the same kinds found nothing lower by more than about 0.01 eV, but other kinds of start often did. The functionals' spread is no bound on the error.", "lab check": "This method passed its lab check on elemental metals. The main method differed from the measured residual resistivities of 67 solutes and vacancies, in 12 elemental metals, by 30% on average, where our limit for passing is 35%. The 6 vacancies were off by a factor of 1.6 on average (5 too high), and the 12 solutes in cobalt by a factor of 1.6 on average (11 too low). The worst was a magnetic solute, too low by a factor of 4.9 in r²SCAN, but within a quarter in three other functionals. The main method differed from 6 less certain values, among them Ru's only two, by a factor of 2.3 on average. We found no measurement for Rh, Ir or a compound.", "host": {"formula": "CuAl2", "structure": "θ phase", "space group": "I4/mcm (140)", "a, b and c in r²SCAN, Å": [6.001, 6.001, 4.8]}, "defects": [{"defect": "Cu between the sites", "the added resistivity in the dilute limit, in µΩ·cm per at.%, as a mean over directions": {"r²SCAN": 4.01, "PBEsol": 3.46, "RPBE": 3.3, "LAK": 4.14}, "the methods' range, as % of their mean": 23, "that resistivity along each axis, in r²SCAN": {"a": 4.41, "c": 3.21}, "that resistivity from the small cell, in r²SCAN": {"relaxed": 3.93}, "the relaxed defect, in r²SCAN": {"nearest atoms' distances from it, Å (and those of their sites in the perfect crystal)": ["1 Al at 2.26 (1.67)", "2 Al at 2.28 (1.82)", "2 Al at 2.50 (2.40)", "4 Cu at 2.57 (2.60)"], "largest move of a host atom, Å": 0.59, "swelling of the crystal at a fixed number of sites, Å³, from the stress": 17.7, "Bader charge, e": -1.98, "host atoms' median Bader charges, e": {"Cu": -2.13, "Al": 1.06}}, "search": {"starts": 5, "of which ended in this form": 5}}, {"defect": "Al as an extra atom that has pushed Cu off its site", "the added resistivity in the dilute limit, in µΩ·cm per at.%, as a mean over directions": {"r²SCAN": 5.47, "PBEsol": 4.68, "RPBE": 4.36, "LAK": 5.64}, "the methods' range, as % of their mean": 25, "that resistivity along each axis, in r²SCAN": {"a": 5.99, "c": 4.43}, "that resistivity from the small cell, in r²SCAN": {"relaxed": 5.53}, "the relaxed defect, in r²SCAN": {"nearest atoms' distances from it, Å (and those of their sites in the perfect crystal)": ["1 Cu at 2.37 (2.40)", "1 Cu at 2.38 (2.40)", "1 Cu at 2.44 (0.11)", "1 Al at 2.65 (2.49)", "1 Al at 2.68 (2.55)", "1 Al at 2.70 (2.49)", "1 Al at 2.71 (2.57)", "1 Al at 2.71 (2.63)", "1 Al at 2.72 (2.65)", "1 Al at 2.75 (2.63)", "1 Al at 2.88 (2.46)"], "largest move of a host atom, Å": 2.51, "swelling of the crystal at a fixed number of sites, Å³, from the stress": 24.9}, "search": {"starts": 5, "of which ended in this form": 1, "next lowest ends, in r²SCAN": [{"eV higher, in the large cell": 0.67, "nearest atoms": {"Al": 5, "Cu": 4}, "shortest distance, Å": 2.43}]}, "doubts": ["Some of these results are doubtful; see the notes after them."], "notes_on_the_results": {"doubts": ["A host atom has moved 2.51 Å from its site, so the method is less reliable for it."]}}, {"defect": "a vacancy on the Cu site", "the added resistivity in the dilute limit, in µΩ·cm per at.%, as a mean over directions": {"r²SCAN": 2.35, "PBEsol": 2.18, "RPBE": 2.03, "LAK": 2.38}, "the methods' range, as % of their mean": 16, "that resistivity along each axis, in r²SCAN": {"a": 2.67, "c": 1.72}, "that resistivity from the small cell, in r²SCAN": {"relaxed": 2.33, "with the host's atoms left on their sites": 2.57}, "the relaxed defect, in r²SCAN": {"nearest atoms' distances from the empty site, Å (and those of their sites in the perfect crystal)": ["2 Cu at 2.33 (2.40)", "8 Al at 2.50 (2.56)"], "largest move of a host atom, Å": 0.07, "swelling of the crystal at a fixed number of sites, Å³, from the stress": -6.1}, "search": {"starts": 1}}, {"defect": "a vacancy on the Al site", "the added resistivity in the dilute limit, in µΩ·cm per at.%, as a mean over directions": {"r²SCAN": 6.65, "PBEsol": 6.1, "RPBE": 5.99, "LAK": 7.0}, "the methods' range, as % of their mean": 16, "that resistivity along each axis, in r²SCAN": {"a": 6.96, "c": 6.01}, "that resistivity from the small cell, in r²SCAN": {"relaxed": 6.68, "with the host's atoms left on their sites": 7.17}, "the relaxed defect, in r²SCAN": {"nearest atoms' distances from the empty site, Å (and those of their sites in the perfect crystal)": ["4 Cu at 2.59 (2.56)", "1 Al at 2.69 (2.70)", "2 Al at 2.74 (2.85)", "4 Al at 3.05 (3.07)", "2 Al at 3.16 (3.19)", "2 Al at 3.19 (3.19)"], "largest move of a host atom, Å": 0.11, "swelling of the crystal at a fixed number of sites, Å³, from the stress": -3.9}, "search": {"starts": 1}}, {"defect": "Cu on the Al site", "the added resistivity in the dilute limit, in µΩ·cm per at.%, as a mean over directions": {"r²SCAN": 2.6, "PBEsol": 2.32, "RPBE": 2.19, "LAK": 2.71}, "the methods' range, as % of their mean": 21, "that resistivity along each axis, in r²SCAN": {"a": 2.71, "c": 2.38}, "that resistivity from the small cell, in r²SCAN": {"relaxed": 2.6, "with the host's atoms left on their sites": 3.25}, "the relaxed defect, in r²SCAN": {"nearest atoms' distances from it, Å (and those of their sites in the perfect crystal)": ["4 Cu at 2.58 (2.55)", "1 Al at 2.61 (2.72)", "2 Al at 2.73 (2.84)", "4 Al at 3.04 (3.07)", "2 Al at 3.16 (3.18)", "2 Al at 3.20 (3.20)"], "largest move of a host atom, Å": 0.11, "swelling of the crystal at a fixed number of sites, Å³, from the stress": -4.3, "Bader charge, e": -0.36, "host atoms' median Bader charges, e": {"Cu": -2.11, "Al": 1.05}}, "search": {"starts": 1}}, {"defect": "Al on the Cu site", "the added resistivity in the dilute limit, in µΩ·cm per at.%, as a mean over directions": {"r²SCAN": 1.45, "PBEsol": 1.25, "RPBE": 1.13, "LAK": 1.49}, "the methods' range, as % of their mean": 27, "that resistivity along each axis, in r²SCAN": {"a": 1.53, "c": 1.29}, "that resistivity from the small cell, in r²SCAN": {"relaxed": 1.47, "with the host's atoms left on their sites": 2.24}, "the relaxed defect, in r²SCAN": {"nearest atoms' distances from it, Å (and those of their sites in the perfect crystal)": ["2 Cu at 2.37 (2.40)", "8 Al at 2.67 (2.56)"], "largest move of a host atom, Å": 0.11, "swelling of the crystal at a fixed number of sites, Å³, from the stress": 8.2, "Bader charge, e": 0.21, "host atoms' median Bader charges, e": {"Cu": -2.11, "Al": 1.06}}, "search": {"starts": 1}}], "off its composition": {"about": "The host's chemical potentials are those of dilute vacancies and antisites (and of any self-interstitials that were calculated) at a low temperature. An excess is held by the commonest of them, as long as that has under 2% of its sites at 400 °C. Near that limit, or near a switch, several defects share it. In our tests the given value was then up to 45% off at that limit, and up to severalfold or more at a switch. No second phase is allowed for, so a real compound may not get that far off its composition.", "energies of formation at the exact composition, eV": {"Cu between the sites": {"r²SCAN": 1.22, "PBEsol": 1.19, "RPBE": 0.98}, "Al as an extra atom that has pushed Cu off its site": {"r²SCAN": 1.58, "PBEsol": 1.56, "RPBE": 1.3}, "a vacancy on the Cu site": {"r²SCAN": 0.88, "PBEsol": 0.89, "RPBE": 0.84}, "a vacancy on the Al site": {"r²SCAN": 1.24, "PBEsol": 1.36, "RPBE": 1.17}, "Cu on the Al site": {"r²SCAN": 0.67, "PBEsol": 0.67, "RPBE": 0.57}, "Al on the Cu site": {"r²SCAN": 0.67, "PBEsol": 0.67, "RPBE": 0.57}}, "an excess of Cu": {"is held by": {"r²SCAN": "Cu on the Al site", "PBEsol": "Cu on the Al site", "RPBE": "Cu on the Al site"}, "added resistivity in the dilute limit, µΩ·cm for each at.% more Cu": {"r²SCAN": 2.6, "PBEsol": 2.32, "RPBE": 2.19}}, "an excess of Al": {"is held by": {"r²SCAN": "Al on the Cu site", "PBEsol": "Al on the Cu site", "RPBE": "Al on the Cu site"}, "added resistivity in the dilute limit, µΩ·cm for each at.% more Al": {"r²SCAN": 1.45, "PBEsol": 1.25, "RPBE": 1.13}}}, "series": ["The resistivity of compounds for wiring that are off their composition", "The resistivity of self-interstitials in conductors for wiring", "The resistivity of vacancies in conductors for wiring", "The resistivity of antisites in conductors for wiring"], "structures, in r²SCAN": {"crystal": {"primitive vectors, Å": [[0.0, 0.0, -4.8004], [3.0007, -3.0007, -2.4002], [-3.0007, -3.0007, 2.4002]], "atoms, Å": ["Cu 0 0 -1.2001", "Cu 0 0 -3.6003", "Al 0.9557 -2.045 -2.4002", "Al -0.9557 -3.9564 -2.4002", "Al -0.9557 -2.045 0", "Al 0.9557 -3.9564 -4.8004"], "supercell, in primitive vectors": [[4, -2, 2], [2, -2, -2], [0, 2, -2]]}, "Cu between the sites": {"place in the crystal, Å": [-0.865, -3.866, 0.0], "nearest atoms, from there": ["Cu 0 0 0", "Al -1.595 -1.595 0", "Al -0.332 2.254 0", "Al 2.254 -0.332 0", "Al -0.084 -0.084 -2.496", "Al -0.084 -0.084 2.496", "Cu 0.828 -2.121 1.198", "Cu 0.828 -2.121 -1.198", "Cu -2.121 0.828 1.198", "Cu -2.121 0.828 -1.198", "Al 1.851 1.851 -2.389", "Al 1.851 1.851 2.389", "Al 2.96 -1.216 -2.479", "Al -1.216 2.96 2.479", "Al -1.216 2.96 -2.479", "Al 2.96 -1.216 2.479", "Al -3.118 -1.192 2.427", "Al -1.192 -3.118 -2.427", "Al -3.118 -1.192 -2.427", "Al -1.192 -3.118 2.427", "Al 2.92 2.92 0", "Al -4.208 -0.102 0", "Al -0.102 -4.208 0", "Cu 0.897 3.929 -1.223", "Cu 0.897 3.929 1.223", "Cu 3.929 0.897 1.223", "Cu 3.929 0.897 -1.223"]}, "Al as an extra atom that has pushed Cu off its site": {"place in the crystal, Å": [-5.962, 11.899, -1.201], "nearest atoms, from there": ["Al 0 0 0", "Cu -0.034 0.088 2.367", "Cu -0.049 0.074 -2.382", "Cu 2.013 -0.825 -1.116", "Al -1.063 -2.087 1.249", "Al -2.193 -0.924 -1.236", "Al 2.16 -0.838 1.386", "Al -2.15 1.085 1.235", "Al 1.918 1.453 -1.246", "Al -0.994 2.217 -1.222", "Al 0.922 2.263 1.268", "Al 0.522 -2.514 -1.295", "Cu 2.925 -2.898 0.01", "Al 0.924 -3.908 1.236", "Al 0.905 -1.96 3.62", "Al -2.084 -0.858 3.596", "Al -1.023 -1.967 -3.634", "Al 2.024 -0.827 -3.653", "Al 2.015 1.063 3.6", "Al -4.008 -0.866 1.202", "Al -2.082 1.052 -3.591", "Cu -3.132 -2.935 0.016", "Al -0.994 2.142 3.595", "Al -4.001 1.067 -1.199", "Al 3.995 1.14 1.21", "Cu -3.038 3.113 -0.001", "Al 0.891 2.196 -3.67"]}, "a vacancy on the Cu site": {"place in the crystal, Å": [0.0, 0.0, -1.2], "nearest atoms, from there": ["Cu 0 0 -2.33", "Cu 0 0 2.33", "Al 0.945 -1.992 -1.181", "Al -0.945 -1.992 1.181", "Al 0.945 1.992 1.181", "Al 1.992 -0.945 1.181", "Al 1.992 0.945 -1.181", "Al -0.945 1.992 -1.181", "Al -1.992 0.945 1.181", "Al -1.992 -0.945 -1.181", "Al -0.955 -2.028 -3.581", "Al -2.028 0.955 -3.581", "Al -0.955 2.028 3.581", "Al -2.028 -0.955 3.581", "Al 2.028 0.955 3.581", "Al 0.955 -2.028 3.581", "Al 2.028 -0.955 -3.581", "Al 0.955 2.028 -3.581", "Cu -2.989 -2.989 0", "Cu 2.989 2.989 0", "Cu -2.989 2.989 0", "Cu 2.989 -2.989 0"]}, "a vacancy on the Al site": {"place in the crystal, Å": [0.956, -2.045, -2.4], "nearest atoms, from there": ["Cu -0.986 2.07 1.194", "Cu -0.986 2.07 -1.194", "Cu 2.07 -0.986 -1.194", "Cu 2.07 -0.986 1.194", "Al -1.902 -1.902 0", "Al 1.045 1.045 2.31", "Al 1.045 1.045 -2.31", "Al -1.895 0.008 2.388", "Al 0.008 -1.895 -2.388", "Al -1.895 0.008 -2.388", "Al 0.008 -1.895 2.388", "Al 2.981 1.051 0", "Al 1.051 2.981 0", "Al 1.101 -2.989 0", "Al -2.989 1.101 0", "Cu -0.958 -3.946 1.197", "Cu -0.958 -3.946 -1.197", "Cu -3.946 -0.958 1.197", "Cu -3.946 -0.958 -1.197", "Cu -0.951 2.048 -3.589", "Cu 2.048 -0.951 -3.589", "Cu -0.951 2.048 3.589", "Cu 2.048 -0.951 3.589", "Al 4.106 -1.922 0", "Al -1.922 4.106 0"]}, "Cu on the Al site": {"place in the crystal, Å": [0.956, -2.045, -2.4], "nearest atoms, from there": ["Cu 0.009 0.009 0", "Cu -0.984 2.071 1.193", "Cu -0.984 2.071 -1.193", "Cu 2.071 -0.984 -1.193", "Cu 2.071 -0.984 1.193", "Al -1.833 -1.833 0", "Al 1.041 1.041 2.311", "Al 1.041 1.041 -2.311", "Al -1.894 0.013 2.371", "Al 0.013 -1.894 -2.371", "Al -1.894 0.013 -2.371", "Al 0.013 -1.894 2.371", "Al 2.983 1.065 0", "Al 1.065 2.983 0", "Al 1.094 -2.996 0", "Al -2.996 1.094 0", "Cu -0.955 -3.946 1.196", "Cu -0.955 -3.946 -1.196", "Cu -3.946 -0.955 1.196", "Cu -3.946 -0.955 -1.196", "Cu -0.954 2.046 -3.591", "Cu 2.046 -0.954 -3.591", "Cu -0.954 2.046 3.591", "Cu 2.046 -0.954 3.591", "Al 4.109 -1.92 0", "Al -1.92 4.109 0"]}, "Al on the Cu site": {"place in the crystal, Å": [0.0, 0.0, -1.2], "nearest atoms, from there": ["Al 0 0 0", "Cu 0 0 -2.37", "Cu 0 0 2.37", "Al 0.991 -2.141 -1.244", "Al -0.991 -2.141 1.244", "Al 0.991 2.141 1.244", "Al 2.141 -0.991 1.244", "Al 2.141 0.991 -1.244", "Al -0.991 2.141 -1.244", "Al -2.141 0.991 1.244", "Al -2.141 -0.991 -1.244", "Al -0.954 -2.05 -3.597", "Al -2.05 0.954 -3.597", "Al -0.954 2.05 3.597", "Al -2.05 -0.954 3.597", "Al 2.05 0.954 3.597", "Al 0.954 -2.05 3.597", "Al 2.05 -0.954 -3.597", "Al 0.954 2.05 -3.597", "Al -0.974 -3.974 -1.202", "Al -3.974 0.974 -1.202", "Al 3.974 0.974 1.202", "Al 3.974 -0.974 -1.202", "Al 0.974 -3.974 1.202", "Al 0.974 3.974 -1.202", "Al -0.974 3.974 1.202", "Al -3.974 -0.974 1.202"]}}, "run_times": ["r²SCAN relaxation of the perfect crystal (6 atoms): 16 s on 8 vCPUs (AMD EPYC).", "r²SCAN relaxations from several starts, without symmetry, in the DFT code, 8 runs (95 to 97 atoms): 396 to 1,041 s each on 16 vCPUs (AMD EPYC, Intel Xeon).", "r²SCAN search for lower electronic states in the DFT code, 6 runs (95 to 97 atoms): 252 to 1,568 s each on 16 vCPUs (AMD EPYC, Intel Xeon).", "PBEsol stresses of the perfect crystal, for its volume, in the DFT code (6 atoms): 25 s on 8 vCPUs (AMD EPYC).", "PBEsol search for lower electronic states in the DFT code, 6 runs (95 to 97 atoms): 125 to 520 s each on 16 vCPUs (AMD EPYC, Intel Xeon).", "RPBE stresses of the perfect crystal, for its volume, in the DFT code (6 atoms): 25 s on 8 vCPUs (AMD EPYC).", "RPBE search for lower electronic states in the DFT code, 6 runs (95 to 97 atoms): 131 to 426 s each on 16 vCPUs (AMD EPYC, Intel Xeon).", "r²SCAN relaxation, 7 runs (191 to 193 atoms): 96 to 1,464 s each on 16 vCPUs (AMD EPYC, Intel Xeon).", "r²SCAN residual resistivity in the DFT code, 16 runs (95 to 193 atoms): 69 to 808 s each on 16 vCPUs (AMD EPYC, Intel Xeon).", "PBEsol residual resistivity in the DFT code, 6 runs (191 to 193 atoms): 144 to 578 s each on 16 vCPUs (AMD EPYC, Intel Xeon).", "RPBE residual resistivity in the DFT code, 6 runs (191 to 193 atoms): 147 to 879 s each on 16 vCPUs (AMD EPYC, Intel Xeon).", "LAK stresses of the perfect crystal, for its volume, in the DFT code (6 atoms): 29 s on 8 vCPUs (AMD EPYC).", "LAK residual resistivity in the DFT code, 6 runs (191 to 193 atoms): 187 to 689 s each on 16 vCPUs (AMD EPYC, Intel Xeon 6975P-C).", "r²SCAN single point on the perfect supercell in the DFT code, 2 runs (96 to 192 atoms): 13 to 20 s each on 16 vCPUs (AMD EPYC).", "PBEsol single point on the perfect supercell in the DFT code (192 atoms): 22 s on 16 vCPUs (AMD EPYC).", "RPBE single point on the perfect supercell in the DFT code (192 atoms): 16 s on 16 vCPUs (AMD EPYC).", "r²SCAN stresses of the perfect crystal, for its volume, in the DFT code (6 atoms): 40 s on 8 vCPUs (AMD EPYC)."]}